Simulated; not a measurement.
{"formula": "InGa2Te3", "space_group": "C2/m", "property": "electronic permittivity and Born charges", "method": {"name": "HSE06 perturbation theory, with the ions held, on the structure from r²SCAN+rVV10", "program": "dft", "known_error": "In our tests of HSE06 on 19 crystals without moments, the electronic permittivity was typically 2% from the measured one, and at worst 35% too low."}, "notes": ["Those differ slightly, which adds to the error of any difference between the runs, and can by itself fail a check.", "The indices and the reflectance, at normal incidence, hold well below the gap and above the vibrations, and the polarisability is by Clausius and Mossotti's relation. A single permittivity is a mean over directions, and the single index and the reflectance follow from the mean electronic permittivity. The principal indices are listed lowest first, and the birefringence is their spread.", "Tensors have x along a and y in the plane of a and b, and a Born tensor is that of the atom at its site's listed position, with a row for each direction of the field. An element's sites are numbered in the structure's order.", "The structure's stability wasn't tested in HSE06.", "The values leave out spin–orbit coupling.", "The remaining notes are on the crystal's structure and ground state.", "The gap in r²SCAN+rVV10 is typically 20 to 30% too narrow, by our tests."], "caution": "Some of these results are doubtful; see the notes after them.", "values": {"electronic_permittivity": 8.46, "refractive_index": 2.91, "principal_refractive_indices": [2.7, 3.004, 3.011], "birefringence": 0.311, "reflectance_below_the_gap": 0.238, "electronic_polarisability_Å3_per_formula_unit": 32.9, "electronic_permittivity_tensor": [[7.74, 0, 0.77], [0, 9.03, 0], [0.77, 0, 8.62]], "born_charges_e": [{"site": "In", "mean": 1.94, "tensor": [[1.13, 0, 0.71], [0, 2.35, 0], [0.44, 0, 2.35]]}, {"site": "Ga1", "mean": 1.77, "tensor": [[1.29, 0, 0.59], [0, 2.38, 0], [0.72, 0, 1.64]]}, {"site": "Ga2", "mean": 1.74, "tensor": [[1.14, 0, 0.34], [0, 2.24, 0], [0.42, 0, 1.84]]}, {"site": "Te1", "mean": -1.88, "tensor": [[-1.4, 0, -0.5], [0, -2.28, 0], [-1.08, 0, -1.96]]}, {"site": "Te2", "mean": -1.71, "tensor": [[-0.98, 0, -0.41], [0, -2.43, 0], [-0.37, 0, -1.73]]}, {"site": "Te3", "mean": -1.86, "tensor": [[-1.18, 0, -0.74], [0, -2.26, 0], [-0.12, 0, -2.15]]}]}, "structure": {"cell": {"a": 17.896, "b": 4.152, "c": 10.808, "beta": 105.94}, "sites": [["In", "4i", 0.1398, 0, 0.4216], ["Ga", "4i", 0.243, 0, 0.2928], ["Ga", "4i", 0.4387, 0, 0.9159], ["Te", "4i", 0.1509, 0, 0.0534], ["Te", "4i", 0.1604, 0, 0.6903], ["Te", "4i", 0.4665, 0, 0.6842]], "relaxed_in": "r²SCAN+rVV10", "starting_structure": "a calculated one, made by putting other elements into a structure from the Materials Project or the Crystallography Open Database and relaxing it with the learned potential PET-OMat"}, "ground_state": {"method": "r²SCAN+rVV10", "program": "dft", "energy_above_hull_meV_per_atom": 18, "magnetic_order": "none"}, "notes_on_the_results": {"notes": ["The field's first k-mesh was too coarse, so HSE06's response is from a finer one.", "Light that passes straight through the layers has indices of 3.004 and 3.011, which differ by 0.007.", "Where the gap without exact exchange is narrow or closed, as it is here, HSE06's electronic permittivity can be far off."]}, "run_times": {"this_property": ["HSE06 single point (12 atoms, 24 k-points): 44 s on 16 vCPUs (Intel Xeon).", "HSE06 DFPT permittivity and Born charges with their ground state (12 atoms, 24 k-points): 24 min on 32 vCPUs (Intel Xeon).", "r²SCAN DFPT permittivity and Born charges with their ground state (12 atoms, 24 k-points): 97 s on 16 vCPUs (Intel Xeon).", "r²SCAN DFPT permittivity and Born charges with their ground state (12 atoms, 60 k-points, further k-points of its own for the field's response): 93 s on 16 vCPUs (AMD EPYC).", "HSE06 DFPT permittivity and Born charges with their ground state (12 atoms, 96 k-points, further k-points of its own for the field's response): 12 min on 32 vCPUs (Intel Xeon).", "Together these used 20 vCPU-hours."]}}